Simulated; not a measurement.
{"formula": "Rb7Mn12Sb12", "space_group": "C2/m", "property": "magnetic ground state among collinear orders", "method": {"name": "r²SCAN+rVV10", "program": "dft", "known_error": "On metals of V to Ni other than oxides and halides in our tests, it told rightly whether a magnet has a net moment or is an antiferromagnet in 82 of 96, made strong magnets' net moments 14% too large on average, and gave moments to 13 of 22 that have no magnetic order. Its competing phases and elements may have used any of our builds. Put on one zero, their energies agreed within 0.13 meV per atom in nine of ten, but about one magnetic run in fifty ended in another state."}, "notes": ["The moments are spins alone, and a site's is that within a sphere whose radius is about 0.4 of its atom's shortest bond.", "A label such as Mn1 counts that element's sites, in the structure's order.", "The values with spin–orbit coupling rest on a further run, with no atom moved and the spins started along c. All the others leave it out.", "Plain r²SCAN's moments in the antiferromagnetic metals that we tested were about right where the measured ones are large, but 1 to 2 μB too high where those are about 2 μB or less. Plain r²SCAN also gives moments, small or large, to many metals that have no magnetic order.", "r²SCAN's large moments on Mn made several metals' volumes over 5% too large in our tests."], "caution": "Some of these results are doubtful; see the notes after them.", "values": {"magnetic_order": "antiferromagnetic", "kind_of_order_is_decided_in_this_method": true, "net_moment_μB_per_formula_unit": 0.0, "site_moments_μB": {"Mn1": [4.04, -4.04], "Mn2": [4.16, -4.16], "Mn3": [4.17, -4.17], "Mn4": [4.16, -4.16], "Mn5": [4.14, -4.14], "Mn6": [4.12, -4.12], "Sb5": [0.03, -0.03]}, "with_spin_orbit": {"sizes_of_spin_moments_μB": {"Mn": {"from": 4.04, "to": 4.17}}}, "without_it_on_the_same_k_points": {"sizes_of_spin_moments_μB": {"Mn": {"from": 4.04, "to": 4.17}}}, "list_of_orders": [{"order": "the ground state's order (spins opposed in none of the Mn5–Mn6 pairs at 2.98 Å, all of the Mn4–Mn4 pairs at 3.13 Å, all of the Mn1–Mn6 pairs at 3.19 Å and all of the Mn6–Mn6 pairs at 7.47 Å)", "energy_meV_per_magnetic_atom": -296}, {"order": "spins opposed in none of the Mn5–Mn6 pairs at 2.98 Å, all of the Mn4–Mn4 pairs at 3.13 Å, all of the Mn1–Mn6 pairs at 3.19 Å and none of the Mn6–Mn6 pairs at 7.47 Å", "energy_meV_per_magnetic_atom": -295}, {"order": "spins opposed in all of the Mn5–Mn6 pairs at 2.98 Å, all of the Mn4–Mn4 pairs at 3.13 Å, all of the Mn1–Mn6 pairs at 3.19 Å and all of the Mn6–Mn6 pairs at 7.47 Å", "energy_meV_per_magnetic_atom": -274}, {"order": "parallel spins", "energy_meV_per_magnetic_atom": 0}]}, "structure": {"cell": {"a": 26.367, "b": 4.402, "c": 16.567, "beta": 102.9}, "sites": [["Rb", "2a", 0, 0, 0], ["Rb", "4i", 0.0782, 0, 0.5592], ["Rb", "4i", 0.12, 0, 0.87], ["Rb", "4i", 0.2388, 0, 0.71], ["Mn", "4i", 0.0465, 0, 0.2891], ["Mn", "4i", 0.1655, 0, 0.1245], ["Mn", "4i", 0.2101, 0, 0.4577], ["Mn", "4i", 0.2787, 0, 0.9598], ["Mn", "4i", 0.3733, 0, 0.6171], ["Mn", "4i", 0.399, 0, 0.8018], ["Sb", "4i", 0.1518, 0, 0.2915], ["Sb", "4i", 0.2692, 0, 0.1224], ["Sb", "4i", 0.3153, 0, 0.4615], ["Sb", "4i", 0.3835, 0, 0.955], ["Sb", "4i", 0.4783, 0, 0.6217], ["Sb", "4i", 0.4973, 0, 0.1997]], "relaxed_in": "r²SCAN+rVV10", "starting_structure": "a measured one from the Crystallography Open Database"}, "ground_state": {"method": "r²SCAN+rVV10", "program": "dft", "energy_above_hull_meV_per_atom": 2}, "notes_on_the_results": {"notes": ["By their coarse meshes of k-points, the list's energies can be several meV off.", "Spins are parallel out to 2.98 Å, and opposed in all of the Mn4–Mn4 pairs at 3.13 Å and in all of the Mn2–Mn4 pairs at 3.14 Å. The spins form alternating (001) layers, 1.2 to 1.5 Å apart.", "This is the lowest state found from 70 collinear starts. The list's distances and energies, per Mn, are from rougher runs with fewer k-points, on one structure close to the final one. With the two compared states relaxed and with the full k-points, this state lies 270 meV per Mn below parallel spins. The list leaves out further states, from −273 up."]}}